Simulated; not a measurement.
{"formula": "InGa4Sn2", "space_group": "C2/c", "property": "electric field gradients and quadrupole couplings", "method": {"name": "r²SCAN", "program": "dft", "known_error": "In our tests on 74 crystals, 83 quadrupole couplings of various elements lay typically 10% from the measured ones, and within 25% four times in five, though small ones can be far off."}, "notes": ["The gradients are for atoms at rest. Vzz is the tensor's principal value of largest size. A coupling is the size of eQVzz/h, for the isotope's tabulated quadrupole moment Q (Stone, IAEA, INDC(NDS)-0833, 2021). A site's number counts its element's sites in the structure's order.", "Spin–orbit coupling is left out, which can move the gradients at and beside In and Sn. In our tests it moved some heavy elements' by next to nothing, and Bi's in Bi₂Se₃ by over half.", "The remaining notes are on the crystal's structure and ground state.", "r²SCAN puts grey tin, the reference for Sn, about 0.1 eV per atom too far below white tin, the metal (against the real difference in Mehl et al., arXiv:2010.07168). So a metal's formation energy can be about 0.1 eV too high for each Sn atom, as our fit to measured intermetallics also finds, with a wide scatter. That changes its energy above the hull only where elemental Sn is a competing phase."], "caution": "Some of these results are doubtful; see the notes after them.", "values": {"sites": {"In": {"Vzz_1e21_V_per_m2": -20.5, "asymmetry": 0.35, "isotope": "115In", "quadrupole_coupling_size_MHz": 383, "highest_NQR_line_MHz": 63.2}, "Ga1": {"Vzz_1e21_V_per_m2": -6.86, "asymmetry": 0.95, "Vzz_axis": "at 25° to its shortest bond (to Ga)", "isotope": "69Ga", "quadrupole_coupling_size_MHz": 28.4, "highest_NQR_line_MHz": 16.2}, "Ga2": {"Vzz_1e21_V_per_m2": -8.26, "asymmetry": 0.67, "Vzz_axis": "towards a neighbouring Ga", "isotope": "69Ga", "quadrupole_coupling_size_MHz": 34.1, "highest_NQR_line_MHz": 18.3}, "Sn": {"Vzz_1e21_V_per_m2": 14.0, "asymmetry": 0.81}}}, "structure": {"cell": {"a": 16.914, "b": 6.661, "c": 6.238, "beta": 109.16}, "sites": [["In", "4e", 0, 0.2167, 0.25], ["Ga", "8f", 0.0687, 0.2425, 0.7158], ["Ga", "8f", 0.1747, 0.0367, 0.3056], ["Sn", "8f", 0.179, 0.4471, 0.2985]], "relaxed_in": "r²SCAN", "starting_structure": "a calculated one from the Alexandria database"}, "ground_state": {"method": "r²SCAN", "program": "dft", "energy_above_hull_meV_per_atom": 90, "magnetic_order": "none"}, "notes_on_the_results": {"notes": ["By Löwdin's projections, Ga1's p orbital along the axis of Vzz holds 0.77 electrons, and the two across it 0.65 each on average; Ga2's p orbital along the axis of Vzz holds 0.76 electrons, and the two across it 0.60 each on average. These counts move charge from anions to cations, so they compare only between sites with like neighbours, and to about 0.03 electron. In our tests an imbalance of under 0.2 electron followed the gradient poorly.", "At In and Sn, a coarser mesh of k-points may change the gradient by up to a quarter, or by 0.04 × 10²¹ V/m² where it is small.", "Where the asymmetry is near 1, Vzz's sign and axis say little.", "The remaining notes are on the crystal's structure and ground state.", "The crystal's relaxation moved far from the starting structure."]}, "run_times": {"this_property": ["r²SCAN single point with electric field gradients, 2 runs (14 atoms): 14 s (288 k-points) and 21 s (576 k-points) on 16 vCPUs (AMD EPYC).", "r²SCAN single point (14 atoms, 288 k-points): 21 s on 16 vCPUs (AMD EPYC).", "Together these used 15 vCPU-minutes."]}}